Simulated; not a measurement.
{"formula": "As2Se3", "space_group": "C2/m", "property": "lattice thermal conductivity", "of": {"temperature_K": 600}, "method": {"name": "the phonons' Boltzmann equation with three-phonon, four-phonon and isotope scattering, and wave-like tunnelling between branches, on forces from r²SCAN+rVV10", "program": "The DFT code, phono3py 4.13 and FourPhonon 1.3, with our own scripts for the force constants", "known_error": "In our tests near 300 K, some in PBEsol, crystals that were too anharmonic for this method or had imaginary modes came out at 0.3 to 4 times the measured value."}, "notes": ["Wavevectors q are in the reciprocal axes of the conventional cell.", "The remaining notes are on the crystal's structure and ground state.", "The measured crystal that matches it was made under high pressure, and may be only metastable at normal pressure.", "A real form can lie above another if it is made at high pressure or temperature. DFT can also misrank two forms, as r²SCAN puts rutile above anatase, and hcp Co above bcc."], "caution": "Some of these results are doubtful; see the notes after them.", "structure": {"cell": {"a": 13.679, "b": 3.734, "c": 9.503, "beta": 94.74}, "sites": [["As", "4i", 0.1154, 0, 0.4328], ["As", "4i", 0.2955, 0, 0.8623], ["Se", "4i", 0.1309, 0, 0.9661], ["Se", "4i", 0.2728, 0, 0.3346], ["Se", "4i", 0.4665, 0, 0.7111]], "relaxed_in": "r²SCAN+rVV10", "starting_structure": "a measured one from the Crystallography Open Database"}, "values": {"conductivity_W_per_m_K": null}, "ground_state": {"method": "r²SCAN+rVV10", "program": "dft", "energy_above_hull_meV_per_atom": 14, "magnetic_order": "none"}, "notes_on_the_results": {"notes": ["The conductivity isn't settled, since at 600 K the calculated widths of its phonons are on average 10.9% of their frequencies, and we trust this perturbation theory only up to 8%. The fitted force constants give no imaginary phonon.", "Much of the heat would pass by tunnelling between modes, which this method overestimates in a crystal of weakly bound layers, chains or molecules. The solution itself came to 0.79 W/(m K), as a mean over directions. That and the figures below may be far off, and count as no values. In our tests, crystals that were too anharmonic mostly came out at 0.4 to 0.9 times their measured conductivities, but CuI at 4 times. The force constants were fitted to the forces in 142 randomly displaced supercells, with Born charges found by perturbation theory with r²SCAN.", "By direction, the solution came to 0.40 W/(m K) along a, 1.32 along b and 0.64 along c, and its principal values are 0.37, 0.66 and 1.32. The lowest lies 14° from the normal to b and c. The lowest isn't settled, since much of it is tunnelling between modes, which this method overestimates across weakly bound layers or chains. The middle principal value, 0.66, may be too high, since 45% of it is tunnelling between modes, which this method overestimates across weakly bound chains or molecules.", "The heat capacity is 1.70 MJ/(m³ K). In displacements as large as classical thermal motion's, the cubic forces are 25% of the harmonic ones. The strongest bonds set that figure, which says little of a loosely held atom. Over all the modes, most of which carry little heat, the phonons' widths are on average 10.9% of their frequencies. Four-phonon collisions make 19% of the scattering of those that carry the heat.", "Half of the heat is carried by phonons below 34 cm⁻¹, and nine tenths below 105, in a spectrum that reaches 257. Half is carried by free paths of over 5.6 nm, in modes that hold 1.3% of the heat capacity. Half is carried by phonons that are faster than 1.7 km/s, and half by those that live longer than 3.1 ps. These medians follow whichever modes still carry the heat, so more scattering can raise them.", "By frequency, in steps of 20 cm⁻¹ from zero, the shares of the heat are 24, 32, 19, 11, 3, 3, 2, 1 and 1%, with 4% above 180. By branch, counted from the lowest at each wavevector, the first 6 carry 24, 21, 21, 4, 6 and 3%, and the other 24 together 20%.", "These are the 8 modes with the largest shares of the heat on this mesh of 1,050 wavevectors, each with its number of equivalent wavevectors, its frequency, speed and lifetime, and their joint share: branch 3 at q = (1/5, 1/15, 0), ×4, 27 cm⁻¹, 3.9 km/s, 7.6 ps, 2.5%; branch 3 at q = (0, 1/15, 0), ×2, 25 cm⁻¹, 4.1 km/s, 9.5 ps, 2.3%; branch 3 at q = (1/5, 0, 0), ×2, 13 cm⁻¹, 2.7 km/s, 26 ps, 2.1%; branch 1 at q = (1/5, 0, 0), ×2, 7 cm⁻¹, 1.7 km/s, 63 ps, 1.9%; branch 1 at q = (1/5, 1/15, 0), ×4, 14 cm⁻¹, 2.0 km/s, 18 ps, 1.6%; branch 3 at q = (0, 1/15, 1/7), ×4, 32 cm⁻¹, 3.9 km/s, 4.2 ps, 1.4%; branch 1 at q = (0, 1/15, 0), ×2, 8 cm⁻¹, 1.5 km/s, 38 ps, 1.1%; branch 3 at q = (1/5, 1/15, −1/7), ×4, 31 cm⁻¹, 3.6 km/s, 4.4 ps, 1.1%. The modes nearest Γ also stand for the longer waves that the mesh misses, so their shares, and those of the lowest frequencies, depend on the mesh. The four-phonon rates are sampled at random, so the lifetime and share of a mode that is scattered mostly that way can be far off.", "It would be 18% higher without four-phonon scattering, the same with one isotope of each element, and 1% lower by relaxation times, which treat every collision as resisting the flow. Tunnelling between modes gives 36% of it, or 0.28 W/(m K), which is left out of the shares of the heat above. Tunnelling isn't calculated again for any figure in grains, with one isotope or without four-phonon scattering. Our own correction for the longest sound waves, which phono3py's mesh samples poorly, gives 7% of the conductivity. In grains of 100 nm, whose walls scatter every phonon, it is 0.72 W/(m K), or 91% as much.", "At 600 K its phonons are strongly damped. Heat then also shifts their frequencies, which is left out, and can change the value by a third or more.", "A separate calculation of its harmonic spectrum, by frozen waves, found no imaginary mode at its own wavevectors.", "The remaining notes are on the crystal's structure and ground state.", "The crystal lies 14 meV per atom above another structure of this formula, a measured one (COD 9011471) in space group P2_1/c, whose strongest bonds, judged by their lengths, form layers.", "At its size, the gap in r²SCAN+rVV10 is typically 20 to 40% too narrow, by our tests, and can be under half the real one."]}, "run_times": {"this_property": ["Drawing of randomly displaced supercells: 2 s on 4 vCPUs (Intel Xeon).", "r²SCAN+rVV10 single point, 128 runs: from 8 s (40 atoms, 5 k-points) to 51 s (50 atoms, 24 k-points) on 16 vCPUs, summing to 34 min.", "r²SCAN+rVV10 single point, 18 runs (30 atoms, 2×2×2 k-mesh): 16 to 24 s each on 4 vCPUs (AMD EPYC), summing to 5.8 min.", "r²SCAN DFPT permittivity and Born charges with their ground state (10 atoms, 108 k-points, 450-point k-mesh for the density and further k-points of its own for the field's response): 2.3 min on 16 vCPUs (AMD EPYC).", "phono3py and FourPhonon, phonon Boltzmann transport with three-phonon scattering and randomly sampled four-phonon processes, after a fit of force constants to given forces (10 atoms, 1,050 three-phonon q-points): 4.5 min on 16 vCPUs (Intel Xeon).", "Together these used 11 vCPU-hours."]}}